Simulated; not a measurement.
{"formula": "Zr2RhZn", "space_group": "P4/mmm", "property": "orbital make-up of the electronic states", "method": {"name": "r²SCAN, with Löwdin's projections of the states", "program": "our DFT code", "known_error": "In our tests on 61 crystals, our DFT code and VASP agreed within 0.05 eV on a centre and 1 point on a share nine times in ten, but another choice of orbitals often changes a share by 10 to 60% of itself, and typically moves a centre by 0.1 eV, or by 0.3 for an early metal's d and 0.7 for a metal's p."}, "notes": ["Our DFT code projects the states on free atoms' orbitals, made orthogonal by Löwdin's method, and our own script averages over energy, so counts and shares are approximate.", "A shell's centre is the mean energy of the middle 80% of its filled states, over all its element's atoms, and its marks are the means around their 10% and 90% points. Its count includes its share of the bonds, so a formally empty shell has one too.", "In our tests against measurement (in arXiv:1505.05245 and arXiv:2007.11150), r²SCAN put the d states of Zn and Cd 1.6 to 3.2 eV too high.", "Energies are from the Fermi level, and states are counted down to −12 eV, or −17 for Zr 4d and Zn 3d. A shell may have gaps between its marks, so its centre is a mean and needn't be a level. Weight in a distant band can pull a mark far out, and the centre too.", "Densities of states are of both spins, and are converged to about 5%, except beside narrow peaks and in dips. Those at the Fermi level are averaged over about 0.1 eV, so beside a steep edge they take in its tail.", "The rest of the states lies in shells that aren't named, such as most elements' outer s, or in no orbital, as between the atoms. Most metals' empty p shells aren't projected on, so their neighbours' counts and shares take in part of that weight."], "values": {"filled_shells": {"Zr 4d": {"electrons_per_atom": 3.2, "centre_eV": -2.31, "lower_mark_eV": -4.8, "upper_mark_eV": -0.4}, "Rh 4d": {"electrons_per_atom": 8.3, "centre_eV": -3.13, "lower_mark_eV": -4.2, "upper_mark_eV": -1.5}, "Zn 3d": {"electrons_per_atom": 9.9, "centre_eV": -7.4, "lower_mark_eV": -7.5, "upper_mark_eV": -7.3}}, "states_at_the_fermi_level_per_eV_per_atom": 0.62, "mean_states_per_eV_per_atom_in_ranges_from_the_fermi_level": {"−1.5 to 0 eV": 0.69, "−0.3 to 0 eV": 0.61, "0 to 0.3 eV": 0.63, "0 to 1.5 eV": 0.99}, "shares_at_the_fermi_level_percent": {"Zr 4d": 62, "Rh 4d": 22, "the rest": 15}, "states_at_the_fermi_level_per_eV_per_atom_of_its_element": {"Zr 4d": 0.77, "Rh 4d": 0.54, "Zn 3d": 0.012}}, "structure": {"cell": {"a": 3.345, "c": 6.436}, "sites": [["Zr", "2g", 0, 0, 0.245], ["Rh", "1c", 0.5, 0.5, 0], ["Zn", "1d", 0.5, 0.5, 0.5]], "relaxed_in": "r²SCAN", "starting_structure": "a calculated one from the Alexandria database"}, "ground_state": {"method": "r²SCAN", "program": "our DFT code", "energy_above_hull_meV_per_atom": 49, "magnetic_order": "none"}, "notes_on_the_results": {"notes": ["Within 1.5 eV of the Fermi level the density of states, per eV and atom and averaged over about 0.1 eV, is highest (1.30) at +1.10 eV. Within 1.5 eV of the Fermi level it is lowest (0.60) at −0.15 eV."]}, "run_times": {"this_property": ["Our DFT code, r²SCAN single point with density of states (4 atoms, 726 k-points, 4,000-point k-mesh for the density of states): 20 s on 4 vCPUs (AMD EPYC)."]}}